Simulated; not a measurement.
{"formula": "Hf6MoFe5", "space_group": "Cmmm", "property": "electric field gradients and quadrupole couplings", "method": {"name": "r²SCAN", "program": "dft", "known_error": "In our tests on 74 crystals, none a known magnet or with a U, 83 quadrupole couplings lay typically 10% from the measured ones, but small ones can be far off, and in four salts with nearly degenerate d orbitals Fe's Mössbauer splittings were mostly 1.6 to 3 times too large."}, "notes": ["The gradients are for atoms at rest. Vzz is the tensor's principal value of largest size. A coupling is the size of eQVzz/h, for the isotope's tabulated quadrupole moment Q (Stone, IAEA, INDC(NDS)-0833, 2021). A site's number counts its element's sites in the structure's order.", "Spin–orbit coupling is left out, which can move the gradients at and beside Hf. In our tests it moved some heavy elements' by next to nothing, and Bi's in Bi₂Se₃ by over half.", "At Mo, Fe1, Fe2 and Fe3, a coarser mesh of k-points may change the gradient by up to a quarter, or by 0.04 × 10²¹ V/m² where it is small.", "The gradients are those of the magnetic state, whose order, uneven filling of the orbitals or slight distortion can give a site a gradient or an asymmetry that the structure's symmetry forbids. Where it makes a site's atoms differ, the largest is given. An NQR line leaves out the hyperfine field of that order, which would split it.", "The remaining notes are on the crystal's structure and ground state.", "r²SCAN puts the magnetic metals Cr, Fe and Co too low in energy beside many of their compounds, so one that has been made can seem unstable, most of all where that element is among its competing phases.", "r²SCAN can give a metal moments that are too large, or that the real one lacks, and can choose the wrong order."], "caution": "Some of these results are doubtful; see the notes after them.", "values": {"sites": {"Hf1": {"Vzz_1e21_V_per_m2": 3.45, "asymmetry": 0.17, "Vzz_axis": "along c", "isotope": "177Hf", "quadrupole_coupling_size_MHz": 281, "highest_NQR_line_MHz": 60.0}, "Hf2": {"Vzz_1e21_V_per_m2": 2.46, "asymmetry": 0.23, "Vzz_axis": "along c", "isotope": "177Hf", "quadrupole_coupling_size_MHz": 201, "highest_NQR_line_MHz": 42.8}, "Mo": {"Vzz_1e21_V_per_m2": -1.28, "asymmetry": 0.36, "isotope": "95Mo", "quadrupole_coupling_size_MHz": 0.683, "highest_NQR_line_MHz": 0.2}, "Fe1": {"Vzz_1e21_V_per_m2": 1.72, "asymmetry": 0.63}, "Fe2": {"Vzz_1e21_V_per_m2": 1.2, "asymmetry": 0.04}, "Fe3": {"Vzz_1e21_V_per_m2": 0.63, "asymmetry": 0.9}}}, "structure": {"cell": {"a": 4.498, "b": 13.599, "c": 6.282}, "sites": [["Hf", "4k", 0, 0, 0.2524], ["Hf", "8n", 0, 0.3299, 0.2499], ["Mo", "2b", 0.5, 0, 0], ["Fe", "2c", 0.5, 0, 0.5], ["Fe", "4i", 0, 0.1685, 0], ["Fe", "4j", 0, 0.1668, 0.5]], "relaxed_in": "r²SCAN", "starting_structure": "a calculated one from the Alexandria database"}, "ground_state": {"method": "r²SCAN", "program": "dft", "energy_above_hull_meV_per_atom": 111, "magnetic_order": "ferrimagnetic"}, "notes_on_the_results": {"notes": ["Where the asymmetry is near 1, Vzz's sign and axis say little."]}, "run_times": {"this_property": ["r²SCAN single point with electric field gradients, 2 runs (12 atoms, spin-polarised): 74 s (480 k-points) and 5.2 min (960 k-points) on 16 vCPUs."]}}